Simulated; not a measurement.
{"formula": "Ca3Sc2Ge3O12", "space_group": "Ia-3d", "property": "large polarons", "method": {"name": "r²SCAN, by Fröhlich's model and Feynman's solution of it, from the band masses, the Born charges and the vibrations at Γ", "program": "dft", "known_error": "In our tests on six simple semiconductors and halides, the electrons' coupling lay within 20% of the value that follows from measurements in five (listed by Devreese, arXiv:cond-mat/0004497) and was half of it in CuCl (whose measured phonon we took from memory), and holes, edges of d or f bands and compounds of Pb, Bi or Po weren't tested."}, "notes": ["Masses are in electron masses, at the polar phonons' energy from each band edge, and α is the Fröhlich coupling. The model leaves out short-range forces, which can trap a carrier whatever its α.", "The remaining notes are on the crystal's structure and ground state.", "The gap in r²SCAN is typically 20 to 30% too narrow, by our tests."], "structure": {"cell": {"a": 12.511}, "sites": [["Ca", "24c", 0.125, 0, 0.25], ["Sc", "16a", 0, 0, 0], ["Ge", "24d", 0.375, 0, 0.25], ["O", "96h", 0.0349, 0.0528, 0.6552]], "relaxed_in": "r²SCAN", "starting_structure": "a measured one from the Crystallography Open Database"}, "values": {"electron_frohlich_coupling": 1.88, "electron_polaron_binding_meV": 140, "electron_polaron_mass_m_e": 0.68, "hole_frohlich_coupling": null, "hole_polaron_binding_meV": null, "hole_polaron_mass_m_e": null, "mean_longitudinal_polar_phonon_meV": 72}, "ground_state": {"method": "r²SCAN", "program": "dft", "energy_above_hull_meV_per_atom": 0, "magnetic_order": "none"}, "notes_on_the_results": {"notes": ["ε∞ is 3.54 and ε₀ is 11.4, and 1/ε∞ − 1/ε₀, as a mean over directions, is 0.195. The longitudinal polar modes that screen most lie between 51 and 100 meV.", "Electrons, at Γ: the conductivity mass is 0.47, and α uses ⟨√m⟩² = 0.47. Summed over the polar modes, α is 1.88, and with a mean phonon of 72 meV the length √(ħ/2mω) is 10.5 Å. The polaron is bound by 140 meV, and its mass is 0.68.", "Holes, at H: the conductivity mass is 2.8, and α uses ⟨√m⟩² = 2.8, over 2 bands. Summed over the polar modes, α is 4.61, and with a mean phonon of 72 meV the length √(ħ/2mω) is 4.3 Å. The polaron is bound by 357 meV, and its mass is 9.2. The bands' mixing, which is left out, would make the polaron heavier. So heavy a carrier, with so short a length, may really be a small polaron, which this model doesn't describe. None of these numbers for the holes counts as a value, since in r²SCAN another valley at Γ, or a flat stretch of the band, lies within 0.05 eV of their edge, and the model leaves that out."]}, "run_times": {"this_property": ["r²SCAN DFPT Γ-point phonons, permittivity and Born charges with their ground state (80 atoms, 3×3×3 k-mesh, further k-points of its own for the field's response): 5.8 min on 16 vCPUs (AMD EPYC).", "r²SCAN single point with band energies, 4 runs (80 atoms, 3×3×3 k-mesh): from 13 s (bands at 2 k-points) to 79 s (bands at 49 k-points) on 16 vCPUs (AMD EPYC), summing to 3.0 min.", "Together these used 2.4 vCPU-hours."]}}